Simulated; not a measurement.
{"formula": "Sr2NiPt3Ga4", "space_group": "P-4m2", "property": "optical response and colour of a metal", "method": {"name": "r²SCAN", "program": "dft", "known_error": "In our tests on 21 metals, its reflectance near 633 nm missed the measured one by 4 percentage points in the median, but by 19 to 28 in copper, TiN and AuAl₂, and in an earlier test by 38 in VN."}, "notes": ["The spectrum is that of independent particles, without local fields or spin–orbit coupling. The free electrons' damping isn't calculated, but taken as 0.1 eV. The transitions between bands are smeared by 0.1 eV, and their lifetimes, which would smooth peaks and dips, are left out.", "A reflectance is a flat surface's at normal incidence, and the colour is that of its mirror reflection in daylight. They and ε are means over polarisations. The film is free-standing and has that mean ε, and the sunlight is AM1.5G. The sphere is far smaller than the wavelength, and a value for a range is a mean over photon energy.", "The lowest plasmon is taken as the first energy at which ε₁ rises through zero with an ε₂ under 2, or under 5 if that zero is sharp. The strongest peak of energy loss can lie far higher. Over 8 eV ε₁ often grazes zero, so the plasmon can be many eV wide, and another zero could have counted. Its energy hasn't been tested against measurement."], "values": {"unscreened_plasma_energy_of_free_electrons_eV": 4.41, "least_unscreened_plasma_energy_over_polarisations_eV": 3.11, "polarisation_of_plasmon_and_onset": "across c", "lowest_plasmon_eV": 13.0, "interband_onset_eV": null, "reflectance_percent": {"450 nm": 58, "550 nm": 62, "633 nm": 66, "650 nm": 66}, "permittivity_at_633_nm": {"ε1": -11, "ε2": 16}, "interband_ε2": {"0.5 eV": 85, "0.75 eV": 60, "1 eV": 36, "1.25 eV": 26, "1.5 eV": 21, "2 eV": 15, "3 eV": 6.1, "5 eV": 4.7}, "plasmonic_quality_−ε1/ε2_at_633_nm": 0.66, "colour_CIELAB": {"L*": 83, "a*": 2, "b*": 4, "C*": 5}, "sunlight_absorbed_by_an_opaque_piece_percent": 33, "daylight_through_a_10_nm_film_percent": 32, "width_of_hyperbolic_range_eV": 0.0, "absorption_of_a_small_sphere_in_water_um2_per_um3": {"400 to 700 nm": 26, "700 to 1350 nm": 5.1}, "mean_interband_ε2_from_800_to_2500_nm": 42}, "structure": {"cell": {"a": 4.344, "c": 10.233}, "sites": [["Sr", "2g", 0, 0.5, 0.2444], ["Ni", "1a", 0, 0, 0], ["Pt", "1b", 0.5, 0.5, 0], ["Pt", "2g", 0, 0.5, 0.6323], ["Ga", "1c", 0.5, 0.5, 0.5], ["Ga", "1d", 0, 0, 0.5], ["Ga", "2g", 0, 0.5, 0.8821]], "relaxed_in": "r²SCAN", "starting_structure": "a calculated one from the Alexandria database"}, "ground_state": {"method": "r²SCAN", "program": "dft", "energy_above_hull_meV_per_atom": 12, "magnetic_order": "none"}, "notes_on_the_results": {"notes": ["The free electrons' plasma energy is 4.41 eV (4.9 across c and 3.1 along c). The plasmon is given for light polarised across c, where the crystal conducts best. That polarisation's ε₁ first rises through zero at 4.68 eV, but with an ε₂ of 4.0 that is too damped to count as a plasmon. With such a loss a zero counts only if its width is under a fifth of its energy, and this one's width is 2.27 eV. The lowest zero that is sharp, or has little loss, is the plasmon at 13.00 eV.", "Up to 8 eV, the mean ε₂ of the transitions between bands has a local peak of 5.7 at 5.4 eV. For light polarised across c, the ε₂ of the transitions between bands is already over 1 at 0.3 eV, the lowest energy that is looked at, so no onset is given. A clear window, in which it stays under 1 just above the plasmon, is looked for only where the plasmon lies under 5 eV.", "At 633 nm, depending on the polarisation, it reflects 63% across c and 72% along c, a contrast of 9 points.", "Between 0.5 and 5 eV, a small sphere of it in water absorbs with its most prominent peak at 4.19 eV, where its cross-section for each volume is 75 μm² per μm³ and ε is −1.4 + 4.6i for the polarisation that absorbs most. The sphere's plasmon needs ε₁ near −3.5 and a small ε₂.", "From 5.47 eV to 7.44 eV, ε₁ is negative for one polarisation and positive for another, and that is the widest of several such stretches. But to count as hyperbolic it has to be larger in size than ε₂ in both, and no such range is 0.05 eV wide. Within that stretch it comes nearest at 6.32 eV, where ε is 1.0 + 4.2i across c and −0.97 + 4.3i along c."]}, "run_times": {"this_property": ["r²SCAN single point with independent-particle optics (10 atoms, 294 k-points, 147-point k-mesh for the optics, 164 bands, k·p interpolation between the k-points): 2.2 min on 4 vCPUs (AMD EPYC)."]}}